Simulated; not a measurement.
{"formula": "SnSe", "space_group": "Pnma", "property": "doping limits", "method": {"name": "r²SCAN+rVV10 supercells of the charged native defects, at one k-point, corrected for their size, and set against HSE06's band edges, with the energies of some that come near setting a limit from a larger supercell of 96 atoms", "program": "VASP 6.6.1, with our DFT code for the band edges and the permittivity, and pydefect 0.10.1 for the correction", "known_error": "Where two crystals' limits differed by 0.75 eV or more, the one with the lower value had reached the higher measured carrier density in 26 of 26 p-type pairs, mostly against three oxides, and 36 of 47 n-type ones, and in wide gaps the limits can be too hopeful by 0.7 eV or more."}, "notes": ["The limits are from vacancies of Sn and Se; interstitial Sn and Se; the antisites Se on Sn and Sn on Se. Net charges are in brackets, with any spin. With its electrons paired, each is taken at its usual charges. Unpaired electrons are tried where one of those states has a level for them. A listed state needn't be the defect's stable one anywhere in the gap, and at a high charge may include carriers that the host traps beside it. The supercell has 48 atoms, and its images lie 10.0 Å apart. There, at one mean-value k-point, away from Γ, VASP relaxed 26 defect structures with PBEsol, and then, with r²SCAN+rVV10, each defect's best at each charge that it held. A relaxation stops, often at its first step in the second functional, once it is predicted to gain under 4 meV more in the first or 8 meV in the second, and that gain is counted. One that runs out of steps may have up to 50 meV left. The size correction (after Kumagai and Oba) uses a static permittivity of 26 to 37 by axis.", "A limit is the Fermi level at which the first of these native defects costs nothing, and says nothing of whether a dopant dissolves or is shallow."], "caution": "The crystal's structure or ground state is in some doubt; see the notes after the results.", "values": {"host_band_gap_eV": 1.04, "p_type_limit_above_valence_band_eV": -0.4, "n_type_limit_below_conduction_band_eV": -0.04, "growth_for_these_limits": "the best for each doping"}, "structure": {"cell": {"a": 11.528, "b": 4.121, "c": 4.577}, "sites": [["Sn", "4c", 0.1179, 0.25, 0.1162], ["Se", "4c", 0.3536, 0.25, 0.0145]], "relaxed_in": "r²SCAN+rVV10", "starting_structure": "a calculated one from the Materials Project"}, "ground_state": {"method": "r²SCAN+rVV10", "program": "our DFT code", "energy_above_hull_meV_per_atom": 0, "magnetic_order": "none"}, "notes_on_the_results": {"notes": ["Aligned by the mean electrostatic potential, HSE06's valence-band top lies 0.12 eV below r²SCAN+rVV10's, and its conduction-band bottom 0.06 eV above r²SCAN+rVV10's, whose gap is 0.87 eV with the supercell's settings. These values leave out spin–orbit coupling, which narrows the ground state's gap by 0.03 eV. The chemical potentials are bounded by the crystal's competing phases, calculated in our DFT code with r²SCAN+rVV10 at 0 K. Any lower form of its own formula is ignored.", "With r²SCAN+rVV10, VASP also relaxed the defects that come within 0.2 eV of setting a limit in a larger supercell, of 96 atoms whose images lie 14.7 Å apart, and corrected them likewise. That changed their energies by +0.25 eV for interstitial Sn (4+), +0.04 eV for the Se vacancy (2+), +0.03 eV for interstitial Sn (3+, spin 1/2) and −0.08 eV for the Sn vacancy (2−). The results include those changes, while the structures and the other defects' energies are the first cell's. The first cell alone gave a p-type limit of −0.34 eV and an n-type limit of −0.08 eV. In our tests, doubling the cell once more moved such defects' pinning levels by 0.03 eV on average, either way, and by 0.16 at most.", "p-type limit: −0.40 eV, counted from the valence-band top into the gap, and so inside the band. Only with the Fermi level there would interstitial Sn (4+) cost nothing. This is in the growth that favours p-type doping most, with chemical potentials, counted from the elements at 0 K, of −0.58 eV for Sn and −0.37 eV for Se, in equilibrium with solid SnSe₂ from the Materials Project.", "In that growth, with the Fermi level at the valence-band top, the formation energies, in the order in which the donors would pin it, are 1.61 eV for interstitial Sn (4+), 0.98 eV for the Se vacancy (2+), 1.69 eV for interstitial Sn (3+, spin 1/2), 1.68 eV for Se on Sn (2+), 1.78 eV for interstitial Sn (2+), 1.65 eV for the Se vacancy (+, spin 1/2), 1.71 eV for Se on Sn (+, spin 1/2) and 2.40 eV for interstitial Sn (+, spin 1/2). Interstitial Sn (4+) has 4 Se at 2.56 to 2.62 Å, and 3 Sn atoms have moved 0.8 to 1.0 Å away from it.", "n-type limit: −0.04 eV, counted from the conduction-band bottom into the gap, and so inside the band. Only with the Fermi level there would the Sn vacancy (2−) cost nothing. By HSE06's edges that is too near the edge to tell whether n-type doping is hindered. This is in the growth that favours n-type doping most, with chemical potentials, counted from the elements at 0 K, of 0.00 eV for Sn and −0.96 eV for Se, in equilibrium with elemental Sn.", "In that growth, with the Fermi level at the conduction-band bottom, the formation energies, in the order in which the acceptors would pin it, are 0.09 eV for the Sn vacancy (2−), 0.80 eV for Sn on Se (2−), 1.09 eV for Sn on Se (−, spin 1/2), 2.22 eV for interstitial Se (2−) and 2.53 eV for interstitial Se (−, spin 1/2). Around the Sn vacancy (2−), its 3 nearest Se (at first 2.77 Å away) move about 0.05 Å outwards.", "The Se vacancy (2−) and the Se vacancy (−) are left out, since each doesn't hold that charge here, and gives electrons to the conduction band or to distant atoms. Whether a defect holds a charge was tested only in PBEsol or r²SCAN, so a state that is left out might be held with the Fermi level between r²SCAN's band edge and HSE06's. The n-type limit lies beyond r²SCAN's own band edge, so such a state could pin the Fermi level sooner. A hole or an electron in a wide orbital that is made of a band's own states is taken to move with that band's edge from r²SCAN to HSE06. The formation energies above include that change, which is 0.06 eV for the Se vacancy (+, spin 1/2), 0.06 eV for interstitial Sn (+, spin 1/2), 0.24 eV for Se on Sn (2+) and 0.12 eV for Se on Sn (+, spin 1/2).", "The remaining notes are on the crystal's structure and ground state.", "At its size, the gap in r²SCAN+rVV10 is typically 20 to 40% too narrow, by our tests, and can be under half the real one."]}, "run_times": {"this_property": ["Our DFT code, r²SCAN single point, 2 runs (8 atoms): 13 s (192 k-points) and 19 s (48 k-points) on 4 vCPUs.", "Our DFT code, r²SCAN single point with band energies, 4 runs (8 atoms): from 7 s (96 k-points, bands at 4 k-points) to 11 s (48 k-points, bands at 50 k-points) on 4 vCPUs, summing to 35 s.", "Our DFT code, HSE06 single point with band energies (8 atoms, 72 k-points, bands at 7 k-points): 93 s on 16 vCPUs (AMD EPYC).", "Our DFT code, r²SCAN DFPT Γ-point phonons, permittivity and Born charges with their ground state (8 atoms, 100 k-points, 440-point k-mesh for the density and further k-points of its own for the field's response): 1.7 min on 16 vCPUs (AMD EPYC).", "pydefect, finite-size charge corrections, 43 runs: 2 to 3 s each on 4 vCPUs, summing to 98 s.", "Its runs, timed or not, include those on the perfect crystal, and any on an element, but not those behind its hull of competing phases."]}}